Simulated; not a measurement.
{"formula": "Pd4SnTe", "space_group": "Cmcm", "property": "orbital make-up of the electronic states", "method": {"name": "r²SCAN, with Löwdin's projections of the states", "program": "our DFT code", "known_error": "In our tests on 61 crystals, our DFT code and VASP agreed within 0.05 eV on a centre and 1 point on a share nine times in ten, but another choice of orbitals often changes a share by 10 to 60% of itself, and typically moves a centre by 0.1 eV, or by 0.3 for an early metal's d and 0.7 for a metal's p."}, "notes": ["Our DFT code projects the states on free atoms' orbitals, made orthogonal by Löwdin's method, and our own script averages over energy, so counts and shares are approximate.", "A shell's centre is the mean energy of the middle 80% of its filled states, over all its element's atoms, and its marks are the means around their 10% and 90% points. Its count includes its share of the bonds, so a formally empty shell has one too.", "Energies are from the Fermi level, and states are counted down to −12 eV, or −17 for Sn 5s, Sn 5p, Te 5s and Te 5p. A shell may have gaps between its marks, so its centre is a mean and needn't be a level. Weight in a distant band can pull a mark far out, and the centre too.", "Densities of states are of both spins, and are converged to about 5%, except beside narrow peaks and in dips. Those at the Fermi level are averaged over about 0.1 eV, so beside a steep edge they take in its tail.", "The rest of the states lies in shells that aren't named, such as most elements' outer s, or in no orbital, as between the atoms. Most metals' empty p shells aren't projected on, so their neighbours' counts and shares take in part of that weight.", "These states are calculated without spin–orbit coupling, which would split Sn 5p and Te 5p."], "values": {"filled_shells": {"Pd 4d": {"electrons_per_atom": 9.4, "centre_eV": -3.0, "lower_mark_eV": -4.9, "upper_mark_eV": -1.4}, "Sn 5s": {"electrons_per_atom": 1.4, "centre_eV": -8.24, "lower_mark_eV": -9.7, "upper_mark_eV": -2.0}, "Sn 5p": {"electrons_per_atom": 2.5, "centre_eV": -4.17, "lower_mark_eV": -6.3, "upper_mark_eV": -0.9}, "Te 5s": {"electrons_per_atom": 1.8, "centre_eV": -12.3, "lower_mark_eV": -13.1, "upper_mark_eV": -5.0}, "Te 5p": {"electrons_per_atom": 4.1, "centre_eV": -4.45, "lower_mark_eV": -6.4, "upper_mark_eV": -0.8}}, "states_at_the_fermi_level_per_eV_per_atom": 0.31, "mean_states_per_eV_per_atom_in_ranges_from_the_fermi_level": {"−1.5 to 0 eV": 0.62, "−0.3 to 0 eV": 0.34, "0 to 0.3 eV": 0.35, "0 to 1.5 eV": 0.38}, "shares_at_the_fermi_level_percent": {"Pd 4d": 47, "Te 5p": 20, "Sn 5p": 16, "Te 5s": 4, "Sn 5s": 3, "the rest": 10}, "states_at_the_fermi_level_per_eV_per_atom_of_its_element": {"Pd 4d": 0.22, "Sn 5s": 0.054, "Sn 5p": 0.31, "Te 5s": 0.071, "Te 5p": 0.37}}, "structure": {"cell": {"a": 4.048, "b": 14.595, "c": 7.262}, "sites": [["Pd", "4a", 0, 0, 0], ["Pd", "4c", 0, 0.1535, 0.25], ["Pd", "8f", 0, 0.3601, 0.0508], ["Sn", "4c", 0, 0.5229, 0.25], ["Te", "4c", 0, 0.7826, 0.25]], "relaxed_in": "r²SCAN", "starting_structure": "a calculated one from the Alexandria database"}, "ground_state": {"method": "r²SCAN", "program": "our DFT code", "energy_above_hull_meV_per_atom": 100, "magnetic_order": "none"}, "notes_on_the_results": {"notes": ["Within 1.5 eV of the Fermi level the density of states, per eV and atom and averaged over about 0.1 eV, is highest (1.01) at the lower end of that range. Within 1.5 eV of the Fermi level it is lowest (0.28) at the upper end of that range."]}, "run_times": {"this_property": ["Our DFT code, r²SCAN single point with density of states (12 atoms, 405 k-points, 2,601-point k-mesh for the density of states): 48 s on 16 vCPUs (Intel Xeon)."]}}